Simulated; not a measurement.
{"formula": "NaIr2P2", "space_group": "I4/mmm", "property": "vacancy", "of": {"defect": "P vacancy", "charge": 0}, "method": {"name": "r²SCAN supercell, relaxed in a fixed cell", "program": "our DFT code", "known_error": "In 25 pure metals the vacancy's energy was 0.3 eV from the measured one on average and up to 1.1 eV off; no alloy or metallic compound was checked, and of magnetic compounds only two oxides, whose O vacancies were 0.3 and 0.9 eV too high."}, "notes": ["It is in a supercell of 60 atoms that repeats every 11.1 Å.", "In the compound the chemical potential of P is at most its element's, and wherever it is lower, the vacancy costs less by as much.", "The values leave out spin–orbit coupling."], "caution": "Some of these results are doubtful; see the notes after them.", "structure": {"cell": {"a": 3.923, "c": 11.875}, "sites": [["Na", "2a", 0, 0, 0], ["Ir", "4d", 0, 0.5, 0.25], ["P", "4e", 0, 0, 0.358]], "relaxed_in": "r²SCAN", "starting_structure": "a calculated one, made by putting other elements into a structure from the Materials Project or the Crystallography Open Database and relaxing it with the learned potential PET-OMat"}, "values": {"formation_energy_with_its_atom_put_in_its_element_eV": 1.72, "the_same_with_no_atom_moved_eV": 2.16, "element_as": "black P (space group Cmce; measured enthalpies usually start from red P or else from white P, which lies higher)", "change_of_net_moment_muB": 0.0}, "ground_state": {"method": "r²SCAN", "program": "our DFT code", "energy_above_hull_meV_per_atom": 35, "magnetic_order": "none"}, "repeats": [{"of": "a vacancy", "report": ["Vacancy of P, by VASP in r²SCAN, with the atoms where our DFT code left them: 1.73 eV, against black P (space group Cmce; measured enthalpies usually start from red P or else from white P, which lies higher). VASP was run without spin, since the first relaxation ended with no moment, so it doesn't check the moment.", "It ran on the relaxation's k-points, where it gave 1.83 eV, and takes the first calculation's correction for finer ones. Its own bands weren't checked for crowding by electrons or holes.", "The repeat keeps the first calculation's atoms and supercell, so it doesn't show whether a lower form was missed, or test the supercell's size."]}], "notes_on_the_results": {"notes": ["The energy with no atom moved is rough, since it adds the gain by relaxing as found on the relaxation's coarser k-points.", "Relaxing moves the nearest atoms: 4 Ir by 0.06 Å outwards.", "The final run's finer k-points lowered the vacancy's energy by 0.10 eV, which is included. A learned potential (PET-OMat) gave DFT its first guess, and found no other low minimum by pushing the atoms around this vacancy."]}, "run_times": {"this_property": ["The learned potential PET-OMat, relaxations of a supercell with a vacancy (59 atoms, 1 defect position): 49 s on 16 vCPUs (AMD EPYC).", "Our DFT code, r²SCAN relaxation in a fixed cell, 2 runs (16 k-points, 5 steps): 20 s (59 atoms) and 55 s (60 atoms) on 16 vCPUs.", "Our DFT code, r²SCAN single point, 5 runs: from 15 s (59 atoms, 16 k-points) to 3.3 min (59 atoms, 144 k-points) on 16 vCPUs, summing to 5.4 min.", "Our DFT code, r²SCAN single point (5 atoms, 192 k-points): 7 s on 4 vCPUs (Intel Xeon).", "Together these used 2.0 vCPU-hours.", "Its runs, timed or not, include those on the perfect crystal, but not any shared ones behind its element's energy."]}}